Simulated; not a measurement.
{"formula": "Ba3AuSi2", "space_group": "P2_1/c", "property": "electric field gradients and quadrupole couplings", "method": {"name": "r²SCAN", "program": "dft", "known_error": "These runs use the DFT code's usual PAW data, as the ground state did."}, "notes": ["The gradients are for atoms at rest. Vzz is the tensor's principal value of largest size. A coupling is the size of eQVzz/h, for the isotope's tabulated quadrupole moment Q (Stone, IAEA, INDC(NDS)-0833, 2021). A site's number counts its element's sites in the structure's order.", "Spin–orbit coupling is left out, which can move the gradients at and beside Au. In our tests it moved some heavy elements' by next to nothing, and Bi's in Bi₂Se₃ by over half.", "The gradients are those of the magnetic state, whose order, uneven filling of the orbitals or slight distortion can give a site a gradient or an asymmetry that the structure's symmetry forbids. Where it makes a site's atoms differ, the largest is given. An NQR line leaves out the hyperfine field of that order, which would split it."], "caution": "Some of these results are doubtful; see the notes after them.", "values": {"sites": {"Ba1": {"Vzz_1e21_V_per_m2": -12.9, "asymmetry": 0.41, "isotope": "137Ba", "quadrupole_coupling_size_MHz": 73.8, "highest_NQR_line_MHz": 37.9}, "Ba2": {"Vzz_1e21_V_per_m2": 6.0, "asymmetry": 0.53, "isotope": "137Ba", "quadrupole_coupling_size_MHz": 34.3, "highest_NQR_line_MHz": 17.9}, "Ba3": {"Vzz_1e21_V_per_m2": -8.01, "asymmetry": 0.95, "isotope": "137Ba", "quadrupole_coupling_size_MHz": 45.7, "highest_NQR_line_MHz": 26.1}, "Au": {"Vzz_1e21_V_per_m2": -49.0, "asymmetry": 0.46, "Vzz_axis": "towards a neighbouring Si", "isotope": "197Au", "quadrupole_coupling_size_MHz": 648, "highest_NQR_line_MHz": 335}, "Si1": {"Vzz_1e21_V_per_m2": 3.43, "asymmetry": 0.83}, "Si2": {"Vzz_1e21_V_per_m2": 2.74, "asymmetry": 0.37}}}, "structure": {"cell": {"a": 6.614, "b": 11.223, "c": 11.22, "beta": 107.28}, "sites": [["Ba", "4e", 0.1776, 0.2283, 0.347], ["Ba", "4e", 0.209, 0.6163, 0.9678], ["Ba", "4e", 0.2852, 0.5161, 0.6002], ["Au", "4e", 0.3876, 0.7104, 0.2772], ["Si", "4e", 0.1971, 0.5139, 0.2676], ["Si", "4e", 0.358, 0.1226, 0.6445]], "relaxed_in": "r²SCAN", "starting_structure": "a calculated one from the Alexandria database"}, "ground_state": {"method": "r²SCAN", "program": "dft", "energy_above_hull_meV_per_atom": 83, "magnetic_order": "ferromagnetic", "kind_of_order_is_decided_in_this_method": false}, "notes_on_the_results": {"notes": ["By Löwdin's projections in the DFT code, Au's d orbitals hold 9.62 electrons, and dxy + dx²−y² − (dxz + dyz)/2 − dz² is +0.12, with z along the axis of Vzz. These counts move charge from anions to cations, so they compare only between sites with like neighbours, and to about 0.03 electron. A positive imbalance makes Vzz more positive, but uneven p orbitals, which aren't counted, often outweigh it.", "The gradient at Au is less sure than the known error says. Those of linear gold(I) were 11 to 38% too small, and those of square-planar gold(III) up to 1.9 mm/s off, most of all where the measured one is near zero.", "At Ba1, Ba2, Ba3, Si1 and Si2, a coarser mesh of k-points may change the gradient by up to a quarter, or by 0.04 × 10²¹ V/m² where it is small.", "Where the asymmetry is near 1, Vzz's sign and axis say little.", "The remaining notes are on the crystal's structure and ground state.", "The magnetic order is undecided, since the lowest states are too close to rank with confidence. DFT often gives a metal weak moments that the real one lacks, so this one's may not be real."]}, "run_times": {"this_property": ["r²SCAN single point with electric field gradients (24 atoms, 240 k-points, spin-polarised): 3.6 min on 16 vCPUs (Intel Xeon).", "r²SCAN single point with electric field gradients on a coarser k-mesh as a check (24 atoms, 144 k-points, spin-polarised): 2.0 min on 16 vCPUs (Intel Xeon).", "r²SCAN single point, 2 runs (24 atoms, 144 k-points, spin-polarised): 5.4 to 6.8 min each on 16 vCPUs (Intel Xeon).", "Together these used 4.7 vCPU-hours."]}}